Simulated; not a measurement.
{"formula": "Y3ScO6", "space_group": "R-3", "property": "surface energy and band edges", "of": {"face": "(2 1 -3 4)", "termination": "YO, with YO at 0.11 Å and O at 0.23 Å beneath it as cut"}, "method": {"name": "r²SCAN on a slab, with HSE06 for the band edges that are marked so", "program": "dft", "known_error": "In our tests on ten faces, ionisation energies were on average 0.4 eV off in HSE06 and 0.8 in r²SCAN, and up to 1.1 and 1.7 too low (MgO), and seven faces' affinities 0.3 and 0.4 eV off on average, and up to 0.9 and 1.2; the surface energy is untested."}, "notes": ["The band edges are the crystal's own, and leave out the face's states in the gap.", "The cut breaks 11.6 Y–O (2.22 to 2.33 Å) and 2.9 Sc–O (2.10 to 2.14 Å) bonds per nm², for the two new faces together.", "The slab is bare and stoichiometric. A learned potential (PET-OMat) chose its cut and starting positions, from which r²SCAN relaxed it, with its middle held. A reconstruction may have been missed.", "The remaining notes are on the crystal's structure and ground state.", "The gap in r²SCAN is typically 20 to 30% too narrow, by our tests."], "values": {"surface_energy_J_per_m2": 1.36, "ionisation_energy_eV": 5.54, "electron_affinity_eV": 0.34, "ionisation_energy_hse06_eV": 6.24, "electron_affinity_hse06_eV": 0.02, "gap_at_face_eV": 3.12, "filled_surface_states_above_valence_top_eV": 0.81, "empty_surface_states_below_conduction_bottom_eV": 1.27, "tensile_surface_stress_averaged_over_directions_N_per_m": 0.1, "outer_atoms_move_out_from_slab_middle_A": {"Y": -0.23, "O": -0.04}}, "structure": {"cell": {"a": 9.444, "c": 10.956}, "sites": [["Y", "18f", 0.0412, 0.267, 0.2058], ["Sc", "3a", 0, 0, 0], ["Sc", "3b", 0, 0, 0.5], ["O", "18f", 0.0277, 0.1856, 0.8797], ["O", "18f", 0.0274, 0.2092, 0.4033]], "relaxed_in": "r²SCAN", "starting_structure": "a calculated one from the Materials Cloud three-dimensional crystals database, as copied in the data set Massive Atomic Diversity", "slab": {"atoms": 160, "thickness_A": 16.4, "surface_cell": {"a": 6.56, "b": 20.97, "gamma": 88.7}}}, "ground_state": {"method": "r²SCAN", "program": "dft", "energy_above_hull_meV_per_atom": 0, "magnetic_order": "none"}, "run_times": {"this_property": ["The learned potential PET-OMat, first guess at the structure, which DFT may not use (20 atoms): 10 s on 4 vCPUs (AMD EPYC).", "The learned potential PET-OMat, screening and relaxations of candidate slabs, 5 runs: from 84 s (at most 128 atoms, 1 face) to 10 min (at most 200 atoms, 1 face) on 16 vCPUs, summing to 20 min.", "r²SCAN relaxation in a fixed cell, 6 runs (cell with vacuum): from 7.5 min (80 atoms, 4 k-points, 19 steps) to 67 min (180 atoms, 4 k-points, 8 steps) on 16 vCPUs, summing to 3.0 h.", "r²SCAN single point, 15 runs: from 12 s (40 atoms, 36 k-points) to 15 min (60 atoms, 81 k-points, cell with vacuum) on 16 vCPUs, summing to 56 min.", "r²SCAN single point, 2 runs (20 atoms): 5 s (4×4×4 k-mesh) and 8 s (48 k-points) on 4 vCPUs (AMD EPYC).", "r²SCAN single point with band energies, 3 runs (cell with vacuum): from 15 min (160 atoms, 4 k-points, bands at 11 k-points) to 31 min (180 atoms, 4 k-points, bands at 14 k-points) on 16 vCPUs (AMD EPYC), summing to 62 min.", "r²SCAN single point with band energies, 2 runs (20 atoms, bands at 1 k-point): 4 s (3×3×3 k-mesh) and 4 s (32 k-points) on 4 vCPUs (AMD EPYC).", "HSE06 single point with band energies (20 atoms, 3×3×3 k-mesh, bands at 4 k-points): 89 s on 16 vCPUs (AMD EPYC).", "HSE06 single point, 3 runs (cell with vacuum): from 59 min (120 atoms, 2 k-points) to 1.8 h (100 atoms, 2 k-points) on 32 vCPUs (Intel Xeon), summing to 3.8 h.", "Together these used 207 vCPU-hours.", "These runs were for 4 cuts of its faces together."]}}